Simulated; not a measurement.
{"formula": "Li4InF7", "space_group": "F-43m", "property": "relaxed structure and formation energy", "method": {"name": "r²SCAN", "program": "dft", "known_error": "On oxides and halides in our tests, it missed measured formation enthalpies by 0.07 eV per atom and volumes by 1% on average. Its competing phases and elements may have used any of our builds. Put on one zero, their energies agreed within 0.13 meV per atom in nine of ten, but about one magnetic run in fifty ended in another state."}, "notes": ["A learned potential took the relaxation's first steps, and DFT finished it. No distortion of lower symmetry was looked for, except any that an order of spins or orbitals brings, so the crystal may be unstable against one.", "The hull is built from a list of measured and predicted phases of these elements, in the same method. Most of those were relaxed by a learned potential and then loosely by DFT, which in a few left the potential's cell as it was.", "A label such as F1 counts that element's sites, in the structure's order.", "The formation energy is relative to bcc Li, tetragonal In and F₂ molecules.", "Our list of phases has no other structure of this formula, so none was compared.", "The gap of a halide in r²SCAN is typically 25 to 35% too narrow, by our tests."], "values": {"formation_energy_eV_per_atom": -3.043, "energy_above_hull_meV_per_atom": 18, "cohesive_energy_eV_per_atom": 4.28, "band_gap_eV": 6.64, "gap_is_direct": true, "least_direct_gap_eV": 6.64, "density_g_per_cm3": 3.01, "volume_Å3_per_atom": 12.69, "magnetic_order": "none", "dimensions_of_bonding": 3, "is_polar": false, "nearest_neighbours_Å": {"Li–F": 1.82, "In–F": 2.09}, "neighbours": {"Li": "4 F (1 at 1.82 and 3 at 1.86 Å) [LiF₄ tetrahedron]", "In": "6 F at 2.09 Å [InF₆ octahedron]", "F1": "4 Li at 1.82 Å", "F2": "2 Li at 1.86 Å (109° apart) and 1 In at 2.09 Å"}, "shortest_distances_of_other_pairs_Å": {"Li–Li": 2.97, "Li–In": 3.51}, "lowest_mixture_of_other_formulas": [{"formula": "LiF", "space_group": "Fm-3m", "share_of_atoms": 0.5, "formation_energy_eV_per_atom": -3.171, "structure_is_from": "the Materials Project"}, {"formula": "LiInF4", "space_group": "I4_1/a", "share_of_atoms": 0.5, "formation_energy_eV_per_atom": -2.953, "structure_is_from": "our own calculations"}], "energy_above_that_mixture_meV_per_atom": 18}, "structure": {"cell": {"a": 8.476}, "sites": [["Li", "16e", 0.3741, 0.3741, 0.3741], ["In", "4a", 0, 0, 0], ["F", "4c", 0.25, 0.25, 0.25], ["F", "24f", 0.2465, 0, 0]], "relaxed_in": "r²SCAN", "before_relaxation": {"source": "a calculated one, made by putting other elements into a structure from the Materials Project or the Crystallography Open Database and relaxing it with the learned potential PET-OMat", "space_group": "F-43m", "cell": {"a": 8.608}, "sites": [["Li", "16e", 0.3738, 0.3738, 0.3738], ["In", "4a", 0, 0, 0], ["F", "4c", 0.25, 0.25, 0.25], ["F", "24f", 0.2463, 0, 0]]}}, "notes_on_the_results": {"notes": ["Through its 4 F, Li shares corners with 6 Li (Li–F–Li 109°) and 3 In. Through its 6 F, In shares corners with 12 Li.", "No moments survive from a start with parallel spins.", "The band gap is direct, at Γ."]}, "run_times": {"relaxation_and_ground_state": ["r²SCAN single point, 2 runs (12 atoms): 9 s (7×7×7 k-mesh) and 12 s (4×4×4 k-mesh, spin-polarised) on 4 vCPUs (Intel Xeon).", "r²SCAN relaxation (12 atoms, 4×4×4 k-mesh, 4 steps): 10 s on 4 vCPUs (Intel Xeon).", "r²SCAN single point with band energies, 2 runs (12 atoms, 4×4×4 k-mesh): 5 s (bands at 2 k-points) and 9 s (bands at 32 k-points) on 4 vCPUs (Intel Xeon).", "Together these used 3.0 vCPU-minutes."]}}